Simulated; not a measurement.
{"formula": "AmHP4O12", "space_group": "P-1", "property": "orbital make-up of the electronic states", "method": {"name": "r²SCAN, with Löwdin's projections of the states", "program": "our DFT code", "known_error": "In our tests on 61 crystals, our DFT code and VASP agreed within 0.05 eV on a centre and 1 point on a share nine times in ten, but another choice of orbitals often changes a share by 10 to 60% of itself, and typically moves a centre by 0.1 eV, or by 0.3 for an early metal's d and 0.7 for a metal's p."}, "notes": ["Our DFT code projects the states on free atoms' orbitals, made orthogonal by Löwdin's method, and our own script averages over energy, so counts and shares are approximate.", "A shell's centre is the mean energy of the middle 80% of its filled states, over all its element's atoms, and its marks are the means around their 10% and 90% points. Its count includes its share of the bonds, so a formally empty shell has one too.", "Energies are from the valence-band top, and states are counted down to −12 eV. A shell may have gaps between its marks, so its centre is a mean and needn't be a level. Weight in a distant band can pull a mark far out, and the centre too.", "In reality the 5f states of Am are much changed by spin–orbit coupling and by correlation, which are left out, so their figures are only a rough guide.", "The shares of the highest filled and the lowest empty state are means over any states that are degenerate with them. Those within 0.3 eV can differ, since a flatter band nearby can outweigh that state.", "The rest of the states lies in shells that aren't named, such as most elements' outer s, or in no orbital, as between the atoms. Most metals' empty p shells aren't projected on, so their neighbours' counts and shares take in part of that weight.", "The d shell of Am is wide enough to take in part of the neighbours' states, so its weight in the filled states can be too high.", "The remaining notes are on the crystal's structure and ground state.", "Nearly all the compounds of Am from which the hull is built are copies of like elements' compounds, so a missing competing phase is likelier than usual.", "A partly filled 5f shell has several states in r²SCAN, and a calculation can end in one that is up to 0.1 eV per atom above the lowest, with another gap and another ranking of the magnetic orders. In our tests against measurement, r²SCAN bound trivalent americium too weakly, by about 0.8 eV for each Am atom, and tetravalent by 0.4. So it can make americium divalent where it really isn't.", "The ground state's moments on americium are the spins alone, without the orbital moments that spin–orbit coupling brings. In trivalent americium, the usual kind, the orbital moment cancels the spin, so americium may really have no moment.", "r²SCAN puts the filled 5f levels of americium too high and the empty ones too low, so the real gap may be much wider than r²SCAN's, as it was by 1.5 to 2 eV in our tests of three dioxides.", "With spin–orbit coupling a gap in r²SCAN is usually too narrow, so it needn't be nearer the real one than the gap without.", "r²SCAN can choose the wrong magnetic order, or give one to a crystal that really has none."], "caution": "Some of these results are doubtful; see the notes after them.", "values": {"filled_shells": {"Am 6d": {"electrons_per_atom": 1.1, "centre_eV": -5.58, "lower_mark_eV": -7.9, "upper_mark_eV": -3.2}, "Am 5f": {"electrons_per_atom": 6.2, "centre_eV": -0.48, "lower_mark_eV": -2.0, "upper_mark_eV": -0.1}, "H 1s": {"electrons_per_atom": 0.3, "centre_eV": -9.68, "lower_mark_eV": -10.8, "upper_mark_eV": -6.0}, "P 3p": {"electrons_per_atom": 1.0, "centre_eV": -7.44, "lower_mark_eV": -10.8, "upper_mark_eV": -4.0}, "O 2p": {"electrons_per_atom": 4.8, "centre_eV": -4.95, "lower_mark_eV": -8.5, "upper_mark_eV": -2.8}}, "shares_within_0.3_eV_of_the_valence_band_top_percent": {"Am 5f": 94, "O 2p": 4, "the rest": 1}, "shares_within_0.3_eV_of_the_conduction_band_bottom_percent": {"Am 5f": 91, "O 2p": 6, "Am 6d": 1, "P 3p": 1, "the rest": 2}, "shares_of_the_highest_filled_state_percent": {"Am 5f": 92, "O 2p": 6, "the rest": 1}, "shares_of_the_lowest_empty_state_percent": {"Am 5f": 92, "O 2p": 4, "P 3p": 1, "Am 6d": 1, "the rest": 2}, "other_spins_edge_below_the_valence_band_top_eV": 2.46, "other_spins_edge_above_the_conduction_band_bottom_eV": 2.53, "top_and_bottom_have_opposite_spins": false}, "structure": {"cell": {"a": 7.203, "b": 8.61, "c": 8.953, "alpha": 99.16, "beta": 112.29, "gamma": 106.88}, "sites": [["Am", "2i", 0.0947, 0.263, 0.2594], ["H", "2i", 0.4805, 0.8569, 0.7479], ["P", "2i", 0.0753, 0.3808, 0.6597], ["P", "2i", 0.2163, 0.192, 0.8952], ["P", "2i", 0.3824, 0.7147, 0.4168], ["P", "2i", 0.4261, 0.873, 0.155], ["O", "2i", 0.0586, 0.0268, 0.763], ["O", "2i", 0.0995, 0.5621, 0.697], ["O", "2i", 0.1669, 0.3141, 0.5525], ["O", "2i", 0.172, 0.349, 0.8404], ["O", "2i", 0.1766, 0.7442, 0.4226], ["O", "2i", 0.1945, 0.8075, 0.0325], ["O", "2i", 0.2455, 0.2166, 0.0714], ["O", "2i", 0.3168, 0.5431, 0.3013], ["O", "2i", 0.4484, 0.2326, 0.404], ["O", "2i", 0.454, 0.2289, 0.9041], ["O", "2i", 0.4381, 0.9367, 0.8088], ["O", "2i", 0.4646, 0.8588, 0.3372]], "relaxed_in": "r²SCAN", "starting_structure": "a guess, made by putting other elements into another crystal's structure, with its cell estimated from like compounds, by learned potentials and a fit to DFT's volumes"}, "ground_state": {"method": "r²SCAN", "program": "our DFT code", "energy_above_hull_meV_per_atom": 0, "magnetic_order": "ferromagnetic", "kind_of_order_is_decided_in_this_method": false}, "notes_on_the_results": {"notes": ["What a shell has below the lowest energy that is counted, as in the 2s bands of N, O and F, is left out, so its count can be short. That limit may run through a band here, so the marks and centres of H 1s and P 3p may depend on it.", "The remaining notes are on the crystal's structure and ground state.", "The magnetic order is undecided, since the lowest states are too close to rank with confidence."]}, "run_times": {"this_property": ["Our DFT code, r²SCAN single point with density of states (36 atoms, 80 k-points, 441-point k-mesh for the density of states, spin-polarised): 7.4 min on 16 vCPUs (Intel Xeon)."]}}